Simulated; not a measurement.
{"formula": "K3YPu2Te6", "space_group": "C2/m", "property": "refractive index and optical absorption", "method": {"name": "r²SCAN+rVV10 by independent particles, moved to HSE06's gap, without excitons, local fields, phonons or spin–orbit coupling", "program": "dft", "known_error": "We have no test on magnets, and in our tests on 54 other crystals with direct gaps over 1.2 eV, it missed the refractive index measured below the gap by 3% on average."}, "notes": ["Spin–orbit coupling, which is left out, splits a partly filled f shell, and may change the gap and this spectrum markedly.", "The onsets share the error of HSE06's gap. We have no test on such magnets, and in our tests on four magnetic dioxides of actinides HSE06 missed the measured gap by 0.3 eV on average.", "The remaining notes are on the crystal's structure and ground state.", "A partly filled 5f shell has several states in r²SCAN, and a calculation can end in one that is up to 0.1 eV per atom above the lowest, with another gap and another ranking of the magnetic orders.", "Spin–orbit coupling, which is left out, splits the 5f bands of plutonium, and may change the band gap markedly.", "With moments on an open 5f shell, the gap in r²SCAN+rVV10 was typically one to two thirds of HSE06's in our tests, both without spin–orbit coupling, which may narrow them.", "r²SCAN+rVV10 can choose the wrong magnetic order, or give one to a crystal that really has none."], "caution": "Some of these results are doubtful; see the notes after them.", "values": {"refractive_index_at_long_wavelengths": 2.39, "electronic_permittivity": 5.71, "refractive_index_at_589_nm": 2.65, "refractive_index_at_589_nm_by_polarisation": {"perpendicular to the ab plane": 2.38, "along a": 2.72, "along b": 2.81}, "birefringence_at_long_wavelengths": 0.218, "birefringence_at_589_nm": 0.433, "abbe_number": null, "onset_of_direct_absorption_at_1_per_μm_eV": 2.23, "onset_above_band_gap_eV": 0.17, "onset_of_direct_absorption_at_10_per_μm_eV": 3.09, "direct_absorption_at_589_nm_per_μm": 0, "efficiency_of_an_ideal_solar_cell_0.5_μm_thick_by_direct_absorption_percent": 16.1}, "structure": {"cell": {"a": 7.874, "b": 13.635, "c": 8.472, "beta": 108.01}, "sites": [["K", "2a", 0, 0, 0], ["K", "4g", 0, 0.3317, 0], ["Y", "2d", 0, 0.5, 0.5], ["Pu", "4h", 0, 0.1664, 0.5], ["Te", "4i", 0.2432, 0, 0.7139], ["Te", "8j", 0.2353, 0.3358, 0.7134]], "relaxed_in": "r²SCAN+rVV10", "starting_structure": "a calculated one from the Alexandria database"}, "ground_state": {"method": "r²SCAN+rVV10", "program": "dft", "energy_above_hull_meV_per_atom": 0, "magnetic_order": "antiferromagnetic"}, "notes_on_the_results": {"notes": ["Every transition is moved up by 1.24 eV, which makes the least direct gap 2.17 eV, as in HSE06. The band gap in HSE06 is 2.06 eV, and without phonons nothing is absorbed between the two.", "The transition across r²SCAN+rVV10's least direct gap is forbidden or nearly so: its Kane energy 2|p|²/m is under 0.01 eV. The first transition at that point whose mean Kane energy is 1 eV or more lies 1.30 eV higher.", "Some polarisation reaches 1 per μm at 2.20 eV, and at 2.78 eV all of them do, a spread of 0.58 eV. The first polarisation lies along b and the last perpendicular to the ab plane, 90° apart.", "Up to 9 eV, the mean ε₂, smoothed by 0.1 eV, has peaks of 1.1 at 2.6 eV, 5.8 at 4.5 eV and 8.1 at 7.5 eV.", "The mean index rises by 0.1418 from 656 to 486 nm, for an Abbe number of 11.6, which doesn't count, since the crystal absorbs at or near those wavelengths.", "Sunlight (AM1.5G) offers 13.2 mA/cm² above the band gap of 2.06 eV, of which a film 500 nm thick on a mirror, with no reflection at its front, absorbs 10.0 by direct transitions. With only the radiative loss of a perfect absorber with that gap, a film's efficiency would be 16.1%. That is as uncertain as the absorption near the edge.", "The shift exceeds the gap that it corrects, so the strength of the absorption near the edge is uncertain. Where that absorption is strong, the index is uncertain too, even at long wavelengths. In a magnet one shift for all transitions is crude, and those within an ion's own shell, which colour many such crystals, are missing. Its magnetic order, with its orbitals, has less symmetry than the given structure, and so adds to any difference between polarisations. Domains, or warmth, would average that part out. With Pu, spin–orbit coupling could lower the edge by anything from almost nothing to about 1.2 eV, and no value from this spectrum is corrected for that. If p, d or f levels of Pu and Te form a band edge, spin–orbit coupling mixes them, which can brighten a weak or forbidden transition, though not one that parity forbids, and can shrink the spread between polarisations. r²SCAN+rVV10 misplaces the f levels of Pu, so the transitions from or to them are unreliable.", "The remaining notes are on the crystal's structure and ground state.", "The ground state's moments on plutonium are the spins alone, without the orbital moments that spin–orbit coupling brings. The real moments on plutonium, and their order, may be quite different, or they may vanish."]}, "run_times": {"this_property": ["HSE06 single point with band energies (48 atoms, 9 k-points, bands at 3 k-points, spin-polarised): 6.3 h on 32 vCPUs (Intel Xeon).", "PBEsol+U single point (48 atoms, 4 k-points, spin-polarised): 17 min on 16 vCPUs (Intel Xeon).", "PBEsol+U search for the lowest filling of the orbitals, with its SCF unconverged (48 atoms, 4 k-points, spin-polarised, light settings): 20 min on 4 vCPUs (Intel Xeon).", "HSE06 single point with band energies, unfinished (48 atoms, 9 k-points, bands at 3 k-points, spin-polarised): 10 h on 32 vCPUs (Intel Xeon).", "r²SCAN+rVV10 single point with independent-particle optics (48 atoms, 36 k-points, 407 empty bands, k·p interpolation between the k-points, spin-polarised): 3.8 h on 32 vCPUs (Intel Xeon).", "r²SCAN+rVV10 single point with independent-particle optics (48 atoms, 36 k-points, 1 k-point for the optics, 196 empty bands, spin-polarised): 16 min on 16 vCPUs (Intel Xeon).", "Together these used 651 vCPU-hours."]}}